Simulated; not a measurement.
{"property": "structure and energy of a dislocation's core", "host": "Nb", "host_structure": "bcc", "dislocation": "1/2⟨111⟩ edge dislocation", "burgers_vector": "1/2⟨111⟩, 2.83 Å long", "line": "⟨112⟩", "glide_plane": "{110}", "series": "The 1/2⟨111⟩ edge dislocation by host and by form, and the dislocations of Nb.", "cell": "A periodic cell of 609 atoms, 8.0 Å long along the line, has two straight dislocations of opposite sign. Each lies 25 Å from the nearest other, and the cell was strained to cancel its mean normal stresses across the line, which leaves shear stresses of up to 0.1 GPa.", "method": "Plane-wave PAW DFT, at 0 K, with no vibrations or spin–orbit coupling. Every run has a cutoff of 330 eV (the middle of its fade, and below the program's default for many elements) and Gaussian smearing of 0.25 eV. PBEsol relaxed the structures, at its own lattice. The values in r²SCAN and RPBE are single points on those, scaled to each one's own volume. Each supercell's energy follows the DFT code's search for lower electronic states, magnetic ones included. Forces are under 0.005 eV/Å on a 1×1×2 k-mesh that is shifted by a quarter step. The final energies are on eighteen shifted meshes, of 1×1×3 in PBEsol, r²SCAN and RPBE. Their mean stands for one with 3×3 points across the line, and four times as many along it as each has.", "search": "Classical potentials, fitted to other crystals of this sort or to this one, relaxed 60 starts from elasticity, some after heating. DFT relaxed 2 of their lowest results. Only neutral cells of this period were tried.", "definition": "Energies are for each Å of one dislocation, as the mean of the two. The excess is over the same atoms in the perfect crystal, and depends on this cell. The core's energy is that less the array's anisotropic elastic energy, such that a lone dipole of width d along x has 2 E_core + 2 K ln(d/b). So it depends on the choice of b as the core's radius. The excess volume is the cell's over the crystal's for the same atoms, at the crystal's length along the line. It includes the change that would cancel the final meshes' mean normal stresses across the line, by linear elasticity.", "known_errors": "Three cores were compared with electron micrographs, within a check that failed on semiconductors. r²SCAN makes Al's Lomer core compact, as seen. In PBEsol, Ti's prismatic edge is 7% too narrow, and the partials of Al's 60° dislocation are 24% too far apart (18–36% by other fits, with 30% allowed). Energies, bond lengths and all other cores, including every bcc one, are unchecked. In 24 cores of bcc metals, a cell with about a third fewer atoms changed the core's energy by 0.02 eV/Å (4%) on average. Those tests of size had coarser k-meshes. The structure and its widths are from the relaxation's coarse mesh. In 58 tests of r²SCAN, PBEsol and RPBE on small cells, these settings gave forces within 0.5% of those at 600 eV with the default cores.", "excess_energy_eV_per_ang": {"PBEsol": 0.647, "r²SCAN": 0.584, "RPBE": 0.61}, "agreement": "They span 0.063 eV/Å, or 10% of their mean size.", "in_PBEsol": {"core_energy_eV_per_ang": 0.412, "elastic_energy_eV_per_ang": 0.235, "prefactor_K_eV_per_ang": 0.17, "excess_volume_ang3_per_ang": 1.4, "crystal": {"lattice_ang": {"a": 3.273}, "stiffness_GPa": {"C11": 262, "C12": 141, "C44": 14}}}, "structure_in_PBEsol": {"about": "z is along the line, and y normal to {110}. The atoms nearest to a core are given as element, x, y and z in Å from its middle, and Löwdin charge in e (less the cell's mean).", "cell_ang": [[41.15, 0.0, 0.0], [0.53, 32.44, -2.67], [0.0, 0.0, 8.02]], "one of the two cores": {"atoms_unlike_the_crystal's_by_common_neighbour_analysis_in_8.02_ang_of_line": {"other": 13}, "least_and_greatest_Voronoi_volume_percent_over_the_crystal's": [-3.5, 11.9], "x_ang_at_which_the_edge_component's_slip_reaches_10_25_50_75_and_90_percent": [-6.7, -3.2, 0.0, 3.2, 6.8], "atoms": ["Nb -0.26 -0.56 5.31 -0.02", "Nb 0.58 -0.57 0.05 -0.02", "Nb -1.10 -0.56 2.57 -0.02", "Nb 1.43 -0.56 2.78 -0.02", "Nb 0.22 1.90 6.69 0.04", "Nb -1.96 -0.52 7.88 -0.02", "Nb -0.90 1.91 3.95 0.04", "Nb 1.31 1.91 1.40 0.03", "Nb 2.29 -0.50 5.47 -0.02", "Nb -1.95 1.94 1.25 0.03", "Nb -2.81 -0.44 5.22 -0.02", "Nb -0.28 -2.97 1.33 -0.01", "Nb 0.63 -2.97 4.00 -0.01", "Nb 2.35 1.95 4.09 0.03", "Nb 3.14 -0.41 0.10 -0.02", "Nb -1.18 -2.95 6.67 -0.01", "Nb 1.53 -2.93 6.67 -0.01", "Nb -2.09 -2.90 4.00 0.00", "Nb -2.99 2.01 6.60 0.02", "Nb -3.67 -0.34 2.58 -0.01", "Nb 2.44 -2.88 1.33 0.00", "Nb 3.39 2.03 6.75 0.02", "Nb 4.00 -0.32 2.74 -0.01", "Nb -2.99 -2.84 1.33 0.00", "Nb 0.19 4.12 2.67 -0.01", "Nb -0.80 4.13 8.00 -0.01", "Nb 1.19 4.13 5.36 0.00", "Nb 3.34 -2.82 4.00 0.01", "Nb -4.02 2.08 3.94 0.01", "Nb -1.80 4.15 5.31 0.00", "Nb -4.54 -0.26 7.95 -0.01", "Nb 2.19 4.16 0.03 0.00", "Nb -3.89 -2.77 6.67 0.01", "Nb 4.41 2.09 1.39 0.01", "Nb 4.88 -0.24 5.39 -0.01", "Nb 4.23 -2.75 6.68 0.01", "Nb -2.81 4.20 2.63 0.00", "Nb 3.19 4.21 2.71 0.00", "Nb -0.29 -5.28 5.33 0.01", "Nb 0.64 -5.28 8.01 0.01"]}}, "run_times": ["PBEsol relaxations of a clean dipole's atoms and cell, in the DFT code (609 atoms): 244 s on one H100.", "PBEsol single point of a clean dipole, with a search for lower electronic states, in the DFT code, 18 runs (609 atoms): 157 to 173 s each on one H100.", "r²SCAN single point of a clean dipole, with a search for lower electronic states, in the DFT code, 18 runs (609 atoms): 275 to 315 s each on one H100.", "RPBE single point of a clean dipole, with a search for lower electronic states, in the DFT code, 18 runs (609 atoms): 170 to 184 s each on one H100.", "PBEsol relaxations of a clean dipole's atoms and cell, in the DFT code (609 atoms): 241 s on one H200."]}